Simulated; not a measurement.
{"material": "Si₀.₈₇₅Sn₀.₁₂₅/Si on Si(001)", "family": "junctions of silicon, germanium and tin", "design": {"substrate": "Si", "face": "001", "first": "Si0.875Sn0.125", "second": "Si"}, "junction": "Si₀.₈₇₅Sn₀.₁₂₅/Si on Si(001)", "substrate": "Si", "face": "001", "method": "VASP. Each layer is strained to the substrate's lattice and relaxed in r²SCAN+rVV10. Its band edges are HSE06's, plus the shift that spin–orbit coupling gives the valence edge in r²SCAN. A superlattice of the two, relaxed in r²SCAN, lines them up. An alloy's conduction edge is the centre of its lowest unfolded valley. Its valence edge comes from the centre of its cell's three top levels, split again by the standard three-band formula, with its parents' calculated splitting under this strain and the cell's own strength of spin–orbit coupling.", "check_against_measurements": {"summary": "Against 19 measured junctions on (001), the barrier for holes missed by 0.10 eV on average, which passed narrowly. Most were measured by only one laboratory each, 17 have pure silicon as one side, and only three differ in tin, by up to 10%. The four barriers for electrons all join silicon to alloys with at most 35% germanium, so those in germanium-rich or tin alloys are unchecked, as are junctions of germanium with its tin alloys, the (110) face and the gaps.", "properties": {"barrier for holes": {"bar": "met", "least_change_taken_as_resolved": "0.2 eV"}, "barrier for electrons": {"bar": "missed, with only four measured junctions against the six needed, though those were 0.05 eV off on average", "least_change_taken_as_resolved": "0.2 eV"}}}, "limits": "The atoms are at rest and the interfaces abrupt. Each layer is taken as coherent and uniform, whether or not it could be grown so. This method's gaps are mostly too small, by up to about 0.3 eV in cubic III–V compounds, 0.5 in cubic II–VI ones and 0.9 in ZnO, so it can close a narrow gap that is really open. Against the centre of the top levels in cells of 256 atoms, in r²SCAN without spin–orbit coupling, an alloy's valence edge was mostly within 0.04 eV, but up to 0.12 too low in alloys of very unlike anions, whose highest, partly localised level lay up to 0.18 above it. The small cell also mixes the valleys, so the conduction edge can lie 0.3 eV above the cell's lowest level, and is then uncertain by about 0.1.", "definition": "A barrier is the step in energy that a carrier meets in passing from the first layer into the second, as the mean of the superlattice's two interfaces. For electrons it is the second layer's conduction edge less the first's, and for holes the first layer's valence edge less the second's.", "barriers_eV": {"HSE06": {"electrons": 0.033, "holes": 0.44}, "HSE06 with spin–orbit coupling": {"electrons": 0.033, "holes": 0.49}}, "alignment_as_calculated": "of type I, with both carriers in the first layer, though its smaller barrier is near enough to zero for the method's error to change the type", "first_layer": {"material": "Si0.875Sn0.125", "cell": "one special quasirandom structure of 32 atoms", "unstrained_a_by_Vegards_law_A": 5.569, "mean_strain_in_plane_percent": -2.46, "strain_along_growth_axis_percent": 1.78, "mean_tensile_stress_in_plane_GPa": -4.2, "mean_bond_lengths_A": {"Si–Si": 2.349, "Si–Sn": 2.513, "Sn–Sn": 2.675}, "band_gap_eV": {"HSE06": 0.666, "HSE06 with spin–orbit coupling": 0.6}, "HSE06_valleys_above_conduction_edge_eV": {"Δ": [0.0, 0.0, 0.3], "X": [0.06, 0.08, 0.33], "L": [0.98, 0.96, 0.97, 0.95], "Γ": [1.91]}, "splitting_of_top_two_valence_bands_from_its_parents_under_this_strain_eV": 0.103, "small_cells_own_highest_level_above_the_valence_edge_eV": 0.074, "structure_before_relaxing": {"cell_A": [[7.682, 0.0, 0.0], [0.0, 7.682, 0.0], [0.0, 0.0, 11.402]], "symbols": ["Si", "Si", "Si", "Si", "Si", "Si", "Si", "Si", "Si", "Si", "Si", "Si", "Si", "Si", "Si", "Si", "Si", "Si", "Si", "Sn", "Si", "Sn", "Si", "Sn", "Si", "Si", "Si", "Si", "Si", "Si", "Sn", "Si"], "positions_A": [[0.0, 0.0, 0.713], [1.92, 0.0, 2.138], [1.92, 1.92, 3.563], [0.0, 1.92, 4.988], [0.0, 0.0, 6.414], [1.92, 0.0, 7.839], [1.92, 1.92, 9.264], [0.0, 1.92, 10.689], [0.0, 3.841, 0.713], [1.92, 3.841, 2.138], [1.92, 5.762, 3.563], [0.0, 5.762, 4.988], [0.0, 3.841, 6.414], [1.92, 3.841, 7.839], [1.92, 5.762, 9.264], [0.0, 5.762, 10.689], [3.841, 0.0, 0.713], [5.762, 0.0, 2.138], [5.762, 1.92, 3.563], [3.841, 1.92, 4.988], [3.841, 0.0, 6.414], [5.762, 0.0, 7.839], [5.762, 1.92, 9.264], [3.841, 1.92, 10.689], [3.841, 3.841, 0.713], [5.762, 3.841, 2.138], [5.762, 5.762, 3.563], [3.841, 5.762, 4.988], [3.841, 3.841, 6.414], [5.762, 3.841, 7.839], [5.762, 5.762, 9.264], [3.841, 5.762, 10.689]]}, "structure_after_relaxing": {"cell_A": [[7.682, 0.0, 0.0], [0.0, 7.682, 0.0], [0.0, 0.0, 11.337]], "symbols": ["Si", "Si", "Si", "Si", "Si", "Si", "Si", "Si", "Si", "Si", "Si", "Si", "Si", "Si", "Si", "Si", "Si", "Si", "Si", "Sn", "Si", "Sn", "Si", "Sn", "Si", "Si", "Si", "Si", "Si", "Si", "Sn", "Si"], "positions_A": [[0.022, 0.008, 0.709], [1.881, -0.017, 2.157], [1.805, 1.936, 3.423], [0.037, 1.94, 4.902], [0.134, -0.009, 6.211], [1.866, -0.045, 7.789], [1.812, 1.916, 9.1], [0.033, 1.945, 10.637], [0.04, 3.846, 0.728], [1.882, 3.853, 2.15], [1.901, 5.735, 3.541], [0.022, 5.739, 4.922], [0.03, 3.849, 6.32], [1.886, 3.876, 7.799], [1.89, 5.758, 9.248], [0.132, 5.757, 10.758], [3.821, -0.079, 0.844], [5.802, -0.039, 2.128], [5.877, 1.918, 3.444], [3.81, 1.935, 4.911], [3.69, -0.117, 6.35], [5.795, 0.062, 7.685], [5.891, 2.046, 9.193], [3.829, 1.938, 10.638], [3.808, 3.926, 0.863], [5.803, 3.876, 2.128], [5.782, 5.758, 3.57], [3.819, 5.726, 4.937], [3.827, 3.931, 6.459], [5.81, 3.798, 7.696], [5.758, 5.665, 9.367], [3.687, 5.753, 10.778]]}}, "second_layer": {"material": "Si", "cell": "four atoms", "unstrained_a_by_Vegards_law_A": 5.432, "mean_strain_in_plane_percent": 0.0, "strain_along_growth_axis_percent": 0.0, "mean_tensile_stress_in_plane_GPa": 0.0, "mean_bond_lengths_A": {"Si–Si": 2.352}, "band_gap_eV": {"HSE06": 1.138, "HSE06 with spin–orbit coupling": 1.123}, "HSE06_valleys_above_conduction_edge_eV": {"Δ": [-0.0, -0.0, 0.0], "X": [0.15, 0.15, 0.15], "L": [1.1, 1.1, 1.1, 1.1], "Γ": [2.18]}, "r2SCAN_splitting_of_top_two_valence_bands_eV": 0.0, "structure_before_relaxing": {"cell_A": [[3.841, 0.0, 0.0], [0.0, 3.841, 0.0], [0.0, 0.0, 5.432]], "symbols": ["Si", "Si", "Si", "Si"], "positions_A": [[0.0, 0.0, 0.679], [1.92, 0.0, 2.037], [1.92, 1.92, 3.395], [0.0, 1.92, 4.753]]}, "structure_after_relaxing": {"cell_A": [[3.841, 0.0, 0.0], [0.0, 3.841, 0.0], [0.0, 0.0, 5.432]], "symbols": ["Si", "Si", "Si", "Si"], "positions_A": [[0.0, 0.0, 0.679], [1.92, 0.0, 2.037], [1.92, 1.92, 3.395], [0.0, 1.92, 4.753]]}}, "superlattice_before_relaxing": {"cell_A": [[7.682, 0.0, 0.0], [0.0, 7.682, 0.0], [0.0, 0.0, 33.301]], "symbols": ["Si", "Si", "Si", "Si", "Si", "Si", "Si", "Si", "Si", "Si", "Si", "Si", "Si", "Si", "Si", "Si", "Si", "Si", "Si", "Sn", "Si", "Sn", "Si", "Sn", "Si", "Si", "Si", "Si", "Si", "Si", "Sn", "Si", "Si", "Si", "Si", "Si", "Si", "Si", "Si", "Si", "Si", "Si", "Si", "Sn", "Si", "Si", "Si", "Si", "Si", "Si", "Si", "Si", "Si", "Si", "Si", "Si", "Si", "Si", "Si", "Si", "Si", "Si", "Si", "Si", "Si", "Si", "Si", "Si", "Si", "Si", "Si", "Si", "Si", "Si", "Si", "Si", "Si", "Si", "Si", "Si", "Si", "Si", "Si", "Si", "Si", "Si", "Si", "Si", "Si", "Si", "Si", "Si", "Si", "Si", "Si", "Si"], "positions_A": [[0.022, 0.008, 0.709], [1.881, 7.665, 2.157], [1.805, 1.936, 3.423], [0.037, 1.94, 4.902], [0.134, 7.673, 6.211], [1.866, 7.637, 7.789], [1.812, 1.916, 9.1], [0.033, 1.945, 10.637], [0.04, 3.846, 0.728], [1.882, 3.853, 2.15], [1.901, 5.735, 3.541], [0.022, 5.739, 4.922], [0.03, 3.849, 6.32], [1.886, 3.876, 7.799], [1.89, 5.758, 9.248], [0.132, 5.757, 10.758], [3.821, 7.603, 0.844], [5.802, 7.643, 2.128], [5.877, 1.918, 3.444], [3.81, 1.935, 4.911], [3.69, 7.565, 6.35], [5.795, 0.062, 7.685], [5.891, 2.046, 9.193], [3.829, 1.938, 10.638], [3.808, 3.926, 0.863], [5.803, 3.876, 2.128], [5.782, 5.758, 3.57], [3.819, 5.726, 4.937], [3.827, 3.931, 6.459], [5.81, 3.798, 7.696], [5.758, 5.665, 9.367], [3.687, 5.753, 10.778], [0.022, 0.008, 12.046], [1.881, 7.665, 13.494], [1.805, 1.936, 14.76], [0.037, 1.94, 16.239], [0.04, 3.846, 12.064], [1.882, 3.853, 13.487], [1.901, 5.735, 14.877], [0.022, 5.739, 16.259], [3.821, 7.603, 12.181], [5.802, 7.643, 13.465], [5.877, 1.918, 14.781], [3.81, 1.935, 16.248], [3.808, 3.926, 12.2], [5.803, 3.876, 13.464], [5.782, 5.758, 14.907], [3.819, 5.726, 16.273], [0.0, 0.0, 17.684], [1.92, 0.0, 19.042], [1.92, 1.92, 20.4], [0.0, 1.92, 21.758], [0.0, 0.0, 23.116], [1.92, 0.0, 24.474], [1.92, 1.92, 25.832], [0.0, 1.92, 27.19], [0.0, 0.0, 28.548], [1.92, 0.0, 29.906], [1.92, 1.92, 31.264], [0.0, 1.92, 32.622], [0.0, 3.841, 17.684], [1.92, 3.841, 19.042], [1.92, 5.762, 20.4], [0.0, 5.762, 21.758], [0.0, 3.841, 23.116], [1.92, 3.841, 24.474], [1.92, 5.762, 25.832], [0.0, 5.762, 27.19], [0.0, 3.841, 28.548], [1.92, 3.841, 29.906], [1.92, 5.762, 31.264], [0.0, 5.762, 32.622], [3.841, 0.0, 17.684], [5.762, 0.0, 19.042], [5.762, 1.92, 20.4], [3.841, 1.92, 21.758], [3.841, 0.0, 23.116], [5.762, 0.0, 24.474], [5.762, 1.92, 25.832], [3.841, 1.92, 27.19], [3.841, 0.0, 28.548], [5.762, 0.0, 29.906], [5.762, 1.92, 31.264], [3.841, 1.92, 32.622], [3.841, 3.841, 17.684], [5.762, 3.841, 19.042], [5.762, 5.762, 20.4], [3.841, 5.762, 21.758], [3.841, 3.841, 23.116], [5.762, 3.841, 24.474], [5.762, 5.762, 25.832], [3.841, 5.762, 27.19], [3.841, 3.841, 28.548], [5.762, 3.841, 29.906], [5.762, 5.762, 31.264], [3.841, 5.762, 32.622]]}, "superlattice_after_relaxing": {"cell_A": [[7.682, 0.0, 0.0], [0.0, 7.682, 0.0], [0.0, 0.0, 33.301]], "symbols": ["Si", "Si", "Si", "Si", "Si", "Si", "Si", "Si", "Si", "Si", "Si", "Si", "Si", "Si", "Si", "Si", "Si", "Si", "Si", "Sn", "Si", "Sn", "Si", "Sn", "Si", "Si", "Si", "Si", "Si", "Si", "Sn", "Si", "Si", "Si", "Si", "Si", "Si", "Si", "Si", "Si", "Si", "Si", "Si", "Sn", "Si", "Si", "Si", "Si", "Si", "Si", "Si", "Si", "Si", "Si", "Si", "Si", "Si", "Si", "Si", "Si", "Si", "Si", "Si", "Si", "Si", "Si", "Si", "Si", "Si", "Si", "Si", "Si", "Si", "Si", "Si", "Si", "Si", "Si", "Si", "Si", "Si", "Si", "Si", "Si", "Si", "Si", "Si", "Si", "Si", "Si", "Si", "Si", "Si", "Si", "Si", "Si"], "positions_A": [[-0.004, -0.043, 0.727], [1.907, 7.641, 2.098], [1.806, 1.945, 3.335], [0.064, 1.941, 4.866], [0.147, 7.664, 6.168], [1.865, 7.634, 7.766], [1.81, 1.917, 9.075], [0.039, 1.953, 10.619], [-0.018, 3.872, 0.703], [1.906, 3.869, 2.036], [1.936, 5.719, 3.486], [0.033, 5.731, 4.858], [0.039, 3.853, 6.283], [1.885, 3.878, 7.777], [1.891, 5.758, 9.226], [0.141, 5.754, 10.745], [3.853, 7.676, 0.765], [5.785, 7.654, 2.13], [5.884, 1.914, 3.451], [3.79, 1.938, 4.873], [3.686, 7.571, 6.325], [5.803, 0.063, 7.654], [5.894, 2.049, 9.173], [3.824, 1.946, 10.621], [3.865, 3.838, 0.741], [5.784, 3.855, 2.125], [5.755, 5.753, 3.545], [3.817, 5.719, 4.928], [3.826, 3.923, 6.44], [5.816, 3.798, 7.669], [5.758, 5.663, 9.353], [3.677, 5.749, 10.768], [0.026, 0.015, 12.022], [1.873, 7.682, 13.488], [1.802, 1.912, 14.824], [-0.029, 1.919, 16.248], [0.058, 3.847, 12.065], [1.874, 3.852, 13.544], [1.886, 5.779, 14.902], [-0.01, 5.77, 16.284], [3.811, 7.607, 12.163], [5.803, 7.646, 13.427], [5.873, 1.924, 14.727], [3.864, 1.919, 16.259], [3.784, 3.927, 12.206], [5.803, 3.887, 13.431], [5.792, 5.767, 14.871], [3.846, 5.771, 16.241], [-0.016, 0.007, 17.642], [1.897, -0.018, 19.033], [1.922, 1.923, 20.378], [0.0, 1.922, 21.75], [0.001, 0.014, 23.139], [1.923, 0.004, 24.495], [1.924, 1.92, 25.859], [0.002, 1.92, 27.22], [0.004, -0.001, 28.583], [1.926, 0.001, 29.951], [1.922, 1.915, 31.328], [-0.005, 1.91, 32.692], [-0.012, 3.841, 17.633], [1.897, 3.863, 19.03], [1.886, 5.762, 20.419], [0.002, 5.761, 21.813], [0.001, 3.828, 23.14], [1.923, 3.836, 24.495], [1.921, 5.76, 25.854], [0.002, 5.759, 27.221], [0.003, 3.838, 28.588], [1.926, 3.834, 29.954], [1.935, 5.759, 31.308], [-0.011, 5.762, 32.625], [3.85, -0.12, 17.736], [5.779, -0.023, 19.056], [5.756, 1.925, 20.386], [3.837, 1.922, 21.754], [3.839, 0.001, 23.122], [5.757, 0.004, 24.493], [5.758, 1.92, 25.86], [3.84, 1.92, 27.219], [3.838, 0.002, 28.578], [5.758, 0.003, 29.934], [5.765, 1.911, 31.313], [3.852, 1.91, 32.687], [3.846, 3.967, 17.726], [5.779, 3.868, 19.046], [5.791, 5.761, 20.437], [3.835, 5.761, 21.756], [3.838, 3.841, 23.123], [5.757, 3.836, 24.493], [5.761, 5.76, 25.855], [3.84, 5.759, 27.22], [3.84, 3.835, 28.583], [5.759, 3.832, 29.945], [5.75, 5.764, 31.285], [3.855, 5.762, 32.683]]}, "run_times": ["r²SCAN+rVV10 relaxation of a strained layer in VASP, 2 runs (4 to 32 atoms): 43 to 1,501 s each on 16 vCPUs (AMD EPYC).", "r²SCAN and HSE06 levels of a strained layer in VASP, 2 runs (4 to 32 atoms): 32 to 790 s each on 16 vCPUs (AMD EPYC, Intel Xeon).", "r²SCAN levels of a strained layer, without and with spin–orbit coupling, in VASP, 2 runs (4 to 32 atoms): 29 to 375 s each on 16 vCPUs (AMD EPYC, Intel Xeon).", "r²SCAN relaxation of the superlattice in VASP (96 atoms): 307 s on 60 vCPUs (AMD EPYC)."]}